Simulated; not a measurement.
{"formula": "Zr3Cu2Zn7", "space_group": "R-3m", "property": "plasma frequency and Fermi velocity", "method": {"name": "r²SCAN", "program": "The DFT code and BoltzTraP2 26.3.1", "known_error": "In our tests on 28 metals, its plasma frequencies missed the measured ones by 13% in the median and were mostly too high, most of all in the magnets Fe and FeSn, at 1.7 and 2.6 times the measured."}, "notes": ["BoltzTraP2 interpolated the bands from 290 irreducible k-points. The sums over the Fermi surface are at 300 K, without spin–orbit coupling. The plasma frequency is Drude's, unscreened. All electrons are taken to have one mean free path λ, which isn't calculated. Correlations that make electrons heavier are left out.", "These are the figures of the magnetic order that is given, and can change much with that order.", "The remaining notes are on the crystal's structure and ground state.", "r²SCAN can give a metal moments that are too large, or that the real one lacks, and can choose the wrong order."], "structure": {"cell": {"a": 5.128, "c": 24.55}, "sites": [["Zr", "3a", 0, 0, 0], ["Zr", "6c", 0, 0, 0.1428], ["Cu", "6c", 0, 0, 0.3345], ["Zn", "3b", 0, 0, 0.5], ["Zn", "18h", 0.1641, 0.8359, 0.2517]], "relaxed_in": "r²SCAN", "starting_structure": "a calculated one from the Alexandria database"}, "values": {"plasma_frequency_eV": 3.88, "rms_fermi_velocity_1e5_m_per_s": 4.48, "resistivity_times_mean_free_path_1e-16_ohm_m2": 15.7, "lowest_plasma_frequency_eV": 3.54, "highest_plasma_frequency_eV": 4.04, "resistivity_times_mean_free_path_along_best_axis_1e-16_ohm_m2": 14.5, "resistivity_times_mean_free_path_along_worst_axis_1e-16_ohm_m2": 18.7, "spin_polarisation_of_current_percent": -1}, "ground_state": {"method": "r²SCAN", "program": "dft", "energy_above_hull_meV_per_atom": 18, "magnetic_order": "ferromagnetic"}, "notes_on_the_results": {"notes": ["The plasma frequency is 4.04 eV in the ab plane and 3.54 along c, with a root mean square of 3.88.", "The resistivity times λ is 14.5 × 10⁻¹⁶ Ω m² in the ab plane and 18.7 along c, with a harmonic mean of 15.7.", "The mean plasma frequency is 2.73 eV for the majority spin and 2.76 eV for the minority spin, which add in squares. In these sums the two spins have 0.17 and 0.28 states per eV and atom, with root-mean-square velocities of 5.12 and 4.04 × 10⁵ m/s. With one relaxation time, the current's spin polarisation is 1%, in favour of the minority spin."]}, "run_times": {"this_property": ["r²SCAN single point with band energies, 5 runs (12 atoms, 784 k-points, spin-polarised): from 25 s (bands at 132 k-points) to 59 s (bands at 320 k-points) on 16 vCPUs (AMD EPYC), summing to 3.1 min.", "BoltzTraP2, band interpolation and Boltzmann transport, 3 runs (12 atoms): from 8 s (14 bands, 58 irreducible k-points) to 9 s (13 bands, 290 irreducible k-points) on 4 vCPUs (AMD EPYC), summing to 25 s.", "Together these used 52 vCPU-minutes."]}}